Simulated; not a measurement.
{"formula": "Fe2WSi", "space_group": "P4/mmm", "property": "magnetocrystalline anisotropy and orbital moments", "method": {"name": "r²SCAN with spin–orbit coupling, in the projected form, by second variation, summed by tetrahedra", "program": "dft", "known_error": "On 20 ferromagnetic metals in our tests, given their measured structures and orders, it had the measured easy direction for 16 and the anisotropy constant within a factor of two for 10, but another order can reverse its sign. r²SCAN has no unique form for spins that can tilt. On 60 random magnets with small cells, in the DFT code but with smearing, older PAW data and coarser k-meshes, the spin–orbit part in its multicollinear form, which we trust less, differed from the projected form's by a median of 21%, and had the other sign for 6. In the projected form, second variation came within 10% of self-consistent runs for 56 of the 58 of those that had both."}, "notes": ["With so heavy an element, second variation can be a third off a self-consistent result.", "The anisotropy is for 0 K, and includes the dipolar energy. We haven't tested the orbital moments against measurements.", "The remaining notes are on the crystal's structure and ground state.", "r²SCAN puts the magnetic metals Cr, Fe and Co too low in energy beside many of their compounds, so one that has been made can seem unstable, most of all where that element is among its competing phases.", "r²SCAN can give a metal moments that are too large, or that the real one lacks, and can choose the wrong order."], "values": {"anisotropy_constant_MJ_per_m3": 7.63, "anisotropy_energy_meV_per_magnetic_atom": 1.2, "easy_axis": "c", "direction_is_clear_of_the_k_point_error": true, "orbital_moments_μB": {"spins along c": {"Fe": 0.099}, "spins along a": {"Fe": 0.081}}}, "structure": {"cell": {"a": 2.904, "c": 5.847}, "sites": [["Fe", "2g", 0, 0, 0.2719], ["W", "1c", 0.5, 0.5, 0], ["Si", "1d", 0.5, 0.5, 0.5]], "relaxed_in": "r²SCAN", "starting_structure": "a calculated one from the Alexandria database"}, "ground_state": {"method": "r²SCAN", "program": "dft", "energy_above_hull_meV_per_atom": 163, "magnetic_order": "antiferromagnetic"}, "notes_on_the_results": {"notes": ["In the calculated order, spins are parallel out to 2.67 Å, and opposed in all of the Fe–Fe pairs at 2.90 Å and in all at 3.18 Å. The real crystal's pattern can be another.", "Spin–orbit coupling is added to the collinear state by second variation. In r²SCAN the spin moments within atomic spheres are Fe ±2.07 μB.", "The easy axis is c. Spins at right angles to it, along a, cost 1.17 meV per magnetic atom more, so K = 7.63 MJ/m³, to within about 0.06 from the k-points and how they are summed.", "In meV per magnetic atom, the energy along a less that along c is made of +1.13 from spin–orbit coupling in second variation with smearing, +0.02 from removing the smearing and +0.02 from the dipolar fields between the atoms (without a sample's shape). Half the change in each element's spin–orbit energy is Fe +0.34, W +0.84, Si +0.00. That splits what two elements cause together equally between them, and would add up to the first part if second order were exact.", "Orbital moments are means over a site's atoms, projected on orthogonalised (Löwdin) atomic orbitals, in second variation, and positive where parallel to the atom's spin.", "The dipolar part is summed over the spin density of the run without spin–orbit coupling. It leaves out each atom's field on itself, taking an atom to be all the points that lie nearest to it.", "In its projected form, r²SCAN sees the spin density only along the direction that is being tested, so a tilt of the spins away from that direction has no exchange field.", "The finest k-mesh has 4,096 points. The directions' energies are summed on it by tetrahedra, which have no smearing but converge more slowly with the k-mesh. The density, the spin and orbital moments and the elements' shares have a Gaussian smearing of 0.1 eV. The PAW data and the cutoff, of 561 eV, are the defaults of the DFT code."]}, "run_times": {"this_property": ["r²SCAN single point (8 atoms, 512 k-points, spin-polarised): 25 s on 4 vCPUs (Intel Xeon).", "NumPy and SciPy, dipolar sum over the spin density: 4 s on 4 vCPUs (Intel Xeon).", "r²SCAN single point with force-theorem magnetic anisotropy, continued from the converged state, 2 runs (8 atoms, 512 k-points, spin-polarised): 61 s and 2.9 min (4,096-point k-mesh for the non-self-consistent bands) on 4 vCPUs (Intel Xeon).", "Together these used 17 vCPU-minutes."]}}